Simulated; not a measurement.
{"material": "AlN with Be on 16.7% of the cation sites and Sn on 16.7% of the cation sites, stress-free", "wanted": "its permittivity, stiffness and piezoelectric constants", "series": ["AlN with 8 Be on cation sites and 8 X on cation sites, in a cell of 48 formula units, stress-free: the element X changes", "AlN with n Be on cation sites and n Sn on cation sites, in a cell of 48 formula units, stress-free: the number n changes", "AlN with 8 X on cation sites and 8 Sn on cation sites, in a cell of 48 formula units, stress-free: the element X changes"], "method": "Plane-wave PAW DFT in our DFT code, at 0 K, in a neutral periodic cell of 48 formula units, Al32Be8Sn8N48, with a smooth cutoff centred at 570 eV (510 in HSE06). Structures were searched with the learned potential PET-MAD, and relaxed on the forces of r²SCAN+rVV10. The cations are in one fixed quasi-random arrangement. The cell's a and c are relaxed, and it keeps its hexagonal shape. Values in r²SCAN, PBEsol, LDA and HSE06 are each relaxed again in that functional, on its own lattice. Gaps are between the last filled and the first empty level on four k-points that include Γ, after a search for lower electronic states. Optical permittivities and Born charges are by perturbation theory, on k-points that our DFT code refines. The ions' harmonic response, the stiffness and the Berry phases are by finite differences on the k-point (¼, ¼, ¼), and in HSE06 on those four points.", "definitions": "Permittivities are relative and at fixed strain, stiffnesses are at fixed field, and piezoelectric constants are the proper ones. All are those of one domain, with no part from moving walls, hopping defects or a change of phase. Axis 3 is c, from a cation to the anion that it bonds along c, and the tensors are averaged about it. d33f = e33/C33 and e31f = e31 − e33·C13/C33 are a clamped film's, kt² = e33²/(e33² + ε₀·ε33·C33), and the sound speed is the longitudinal one at open circuit. The effective polar frequency is that at which one vibration with all the Born charges' strength would give the ions' part of the permittivity. The shifts are means along axis 3, for a field or a strain along it, and linearity is tested only there. Coordinations are Hoppe's effective ones.", "known_errors": ["Mean errors of r²SCAN+rVV10 against measurements at room temperature, with marks that were set beforehand: undoped wurtzites' stiffness, 5% on 15 values (mark 10%); undoped wurtzites' piezoelectric constants, 17% on 6 values (mark 20%); undoped wurtzites' static permittivity, 8% on 5 values (mark 15%); AlScN's stiffness, 5% on 14 values (mark 10%) and 8% on 6 changes with doping (mark 50%); AlScN's piezoelectric constants e, 10% on 11 values (mark 20%) and 22% on 2 changes with doping (mark 50%); AlScN's piezoelectric constants d, 13% on 7 values (mark 30%); d33 in wurtzite alloys other than AlScN, 57% on 4 values (mark 30%), which misses; their gain in d33, 37% on 6 changes with doping (mark 50%); AlN alloys' coupling, 36% on 7 values (mark 30%) and 65% on 2 changes with doping (mark 50%), which misses; AlN alloys' sound speed, 6% on 5 values (mark 7%) and 20% on 3 changes with doping (mark 50%); AlN alloys' static permittivity, 19% on 8 values (mark 20%); wurtzites' optical permittivity, 12% on 11 values (mark 10%) and 37% on 5 changes with doping (mark 50%), which misses.", "For AlN and its alloys alone, the sizes were off by these amounts: static permittivity −35 to +15% (9 values); constants e −13 to +24% (14 values); constants d −22 to +28% (9 values); coupling −4 to +94% (7 values); stiffness −16 to +14% (19 values); optical permittivity −6 to −3% (3 values).", "Most alloys' measured values are films' or resonators', and laboratories differ by up to about half, so that error may not all be the method's. Strained films, GaN's piezoelectric constants and hosts other than AlN, GaN and ZnO weren't checked against measurements.", "Against denser k-meshes, in three alloys, the semilocal permittivities, stiffnesses and e33 moved by 0.2% at most, and the shears' e by under 2%.", "In 8 polar cells VASP, along our DFT code's patterns of shifts, differed on average by 12.6% in the ions' part of ε33, 1.2% in e33 and 0.3% in C33.", "In 12 nitride alloys, the standard deviation between two or three quasi-random arrangements was 0 to 8% in e33, 1 to 12% in d33f and 0 to 5% in ε33."], "phases": {"wurtzite": {"static_permittivity_33": {"r²SCAN+rVV10": 11.05, "r²SCAN": 11.11, "PBEsol": 11.76, "LDA": 11.39, "HSE06": 10.88}, "static_permittivity_11": {"r²SCAN+rVV10": 9.42, "r²SCAN": 9.47, "PBEsol": 9.98, "LDA": 9.7, "HSE06": 9.29}, "optical_permittivity_33": {"r²SCAN+rVV10": 5.01, "r²SCAN": 4.99, "PBEsol": 5.53, "LDA": 5.4, "HSE06": 4.82}, "optical_permittivity_11": {"r²SCAN+rVV10": 4.79, "r²SCAN": 4.77, "PBEsol": 5.25, "LDA": 5.13, "HSE06": 4.62}, "e33_C_per_m2": {"r²SCAN+rVV10": 1.42, "r²SCAN": 1.35, "PBEsol": 1.48, "LDA": 1.56, "HSE06": 1.41}, "e31_C_per_m2": {"r²SCAN+rVV10": -0.56, "r²SCAN": -0.53, "PBEsol": -0.61, "LDA": -0.64, "HSE06": -0.55}, "e15_C_per_m2": {"r²SCAN+rVV10": -0.28, "r²SCAN": -0.25, "PBEsol": -0.33, "LDA": -0.35, "HSE06": -0.28}, "d33_pm_per_V": {"r²SCAN+rVV10": 5.5, "r²SCAN": 5.3, "PBEsol": 6.3, "LDA": 6.3, "HSE06": 5.5}, "d31_pm_per_V": {"r²SCAN+rVV10": -2.3, "r²SCAN": -2.2, "PBEsol": -2.7, "LDA": -2.7, "HSE06": -2.3}, "d15_pm_per_V": {"r²SCAN+rVV10": -2.7, "r²SCAN": -2.4, "PBEsol": -3.4, "LDA": -3.6, "HSE06": -2.6}, "d33f_pm_per_V": {"r²SCAN+rVV10": 4.12, "r²SCAN": 3.95, "PBEsol": 4.57, "LDA": 4.59, "HSE06": 4.1}, "e31f_C_per_m2": {"r²SCAN+rVV10": -0.99, "r²SCAN": -0.93, "PBEsol": -1.07, "LDA": -1.14, "HSE06": -0.98}, "thickness_coupling_kt2_percent": {"r²SCAN+rVV10": 5.6, "r²SCAN": 5.1, "PBEsol": 6.1, "LDA": 6.6, "HSE06": 5.7}, "C33_GPa": {"r²SCAN+rVV10": 344, "r²SCAN": 341, "PBEsol": 324, "LDA": 340, "HSE06": 343}, "C11_GPa": {"r²SCAN+rVV10": 359, "r²SCAN": 356, "PBEsol": 335, "LDA": 352, "HSE06": 359}, "C12_GPa": {"r²SCAN+rVV10": 127, "r²SCAN": 124, "PBEsol": 123, "LDA": 130, "HSE06": 127}, "C13_GPa": {"r²SCAN+rVV10": 104, "r²SCAN": 102, "PBEsol": 102, "LDA": 108, "HSE06": 105}, "C44_GPa": {"r²SCAN+rVV10": 105, "r²SCAN": 105, "PBEsol": 95, "LDA": 99, "HSE06": 106}, "sound_speed_along_c_km_per_s": {"r²SCAN+rVV10": 9.36, "r²SCAN": 9.32, "PBEsol": 9.13, "LDA": 9.28, "HSE06": 9.34}, "gap_eV": {"r²SCAN+rVV10": 2.38, "r²SCAN": 2.39, "PBEsol": 1.87, "LDA": 1.99, "HSE06": 3.27}, "lattice_constants_A": {"r²SCAN+rVV10": [3.128, 5.022], "r²SCAN": [3.133, 5.029], "PBEsol": [3.133, 5.031], "LDA": [3.108, 4.991], "HSE06": [3.127, 5.014]}, "what_explains_them_in_r²SCAN+rVV10": {"c_over_a": 1.605, "mean_u": 0.3809, "least_and_most_buckling_of_a_column_A": [0.43, 0.72], "volume_per_cation_site_A3": 21.28, "density_g_per_cm3": 4.158, "by_element": {"Al": {"coordination": 4.0, "bond_A": 1.892, "bader_charge_e": 2.49, "born_charge_11_33_e": [2.56, 2.7], "shift_against_N_pm_per_MV_per_cm": 0.22, "shift_against_N_pm_per_percent_of_strain": 0.86}, "Be": {"coordination": 3.9, "bond_A": 1.822, "bader_charge_e": 1.73, "born_charge_11_33_e": [1.83, 1.89], "shift_against_N_pm_per_MV_per_cm": 0.29, "shift_against_N_pm_per_percent_of_strain": -0.22}, "Sn": {"coordination": 4.0, "bond_A": 2.038, "bader_charge_e": 2.03, "born_charge_11_33_e": [3.18, 3.6], "shift_against_N_pm_per_MV_per_cm": 0.36, "shift_against_N_pm_per_percent_of_strain": 1.7}, "N": {"coordination": 3.9, "bond_A": 1.899, "bader_charge_e": -2.29, "born_charge_11_33_e": [-2.54, -2.71]}}, "largest_shear_stress_that_the_held_shape_leaves_GPa": 0.4, "effective_polar_frequency_11_33_per_cm": [592, 551], "ions'_part_of_the_permittivity_33": {"linear": 6.04, "between fields of ±1 MV/cm": 6.03}, "with_the_ions_clamped": {"e33_C_per_m2": -0.49, "C33_GPa": 459}, "ions'_part_of_e33_C_per_m2": {"linear": 1.91, "between strains of ±0.5%": 1.9}}}}, "changes": {"from": "AlN, stress-free", "the wurtzite phase's static permittivity along c": {"r²SCAN+rVV10": 1.9, "r²SCAN": 1.94, "PBEsol": 1.97, "LDA": 1.86, "HSE06": 1.73, "methods_agree_on_the_sign": "yes"}, "the wurtzite phase's e33, in C/m²": {"r²SCAN+rVV10": -0.09, "r²SCAN": -0.11, "PBEsol": -0.11, "LDA": -0.08, "HSE06": -0.12, "methods_agree_on_the_sign": "yes"}, "the wurtzite phase's d33 with its plane clamped, in pm/V": {"r²SCAN+rVV10": 0.2, "r²SCAN": 0.14, "PBEsol": 0.09, "LDA": 0.16, "HSE06": 0.08, "methods_agree_on_the_sign": "yes"}, "the wurtzite phase's thickness coupling kt², in %": {"r²SCAN+rVV10": -1.2, "r²SCAN": -1.3, "PBEsol": -1.5, "LDA": -1.3, "HSE06": -1.4, "methods_agree_on_the_sign": "yes"}, "the wurtzite phase's C33, in GPa": {"r²SCAN+rVV10": -40, "r²SCAN": -43, "PBEsol": -30, "LDA": -31, "HSE06": -38, "methods_agree_on_the_sign": "yes"}}, "r²SCAN+rVV10_structure_of_the_wurtzite_phase": {"cell_A": [[9.384, 0.0, 0.0], [0.0, 10.836, 0.0], [0.0, 0.0, 10.044]], "fractional_positions": {"Al": "0.9911 0.0017 0.9968; 0.1682 0.2388 0.0013; 0.0056 0.1652 0.2493; 0.9958 0.0045 0.5000; 0.1691 0.2413 0.5014; 0.0044 0.1669 0.7484; 0.1743 0.4086 0.7505; 0.9988 0.6717 0.2543; 0.1699 0.9319 0.2475; 0.0021 0.4958 0.5084; 0.9935 0.6684 0.7485; 0.1748 0.9352 0.7494; 0.3295 0.1650 0.2532; 0.4954 0.4053 0.2490; 0.4989 0.2398 0.5113; 0.3394 0.4940 0.9909; 0.5081 0.7640 0.9834; 0.4952 0.9303 0.2471; 0.5034 0.7630 0.5148; 0.4924 0.9260 0.7528; 0.8312 0.2375 0.9932; 0.6648 0.1561 0.2513; 0.6629 0.9972 0.4978; 0.8318 0.2429 0.5067; 0.6629 0.1619 0.7452; 0.8270 0.4123 0.7466; 0.6615 0.5044 0.9853; 0.8339 0.9224 0.2423; 0.6647 0.4987 0.5159; 0.8304 0.7550 0.5055; 0.6627 0.6682 0.7547; 0.8289 0.9179 0.7571", "Be": "0.1709 0.4047 0.2532; 0.3380 0.0051 0.9964; 0.3380 0.0117 0.5071; 0.3317 0.1626 0.7447; 0.5013 0.4117 0.7553; 0.3467 0.6631 0.7597; 0.6654 0.9914 0.9970; 0.8264 0.7612 0.9941", "Sn": "0.0013 0.4976 0.9963; 0.1682 0.7623 0.9821; 0.1682 0.7651 0.5136; 0.4974 0.2364 0.9847; 0.3321 0.6611 0.2403; 0.3364 0.4897 0.5142; 0.8354 0.4097 0.2551; 0.6700 0.6748 0.2460", "N": "0.0004 0.0031 0.1873; 0.1655 0.2541 0.1914; 0.9966 0.1686 0.4381; 0.1579 0.4104 0.4336; 0.9974 0.0003 0.6888; 0.1693 0.2479 0.6878; 0.9992 0.1677 0.9380; 0.1774 0.4063 0.9376; 0.0159 0.5043 0.2014; 0.1565 0.7604 0.1955; 0.9929 0.6624 0.4431; 0.1689 0.9359 0.4363; 0.0016 0.4984 0.6974; 0.1697 0.7526 0.7156; 0.9816 0.6748 0.9352; 0.1694 0.9398 0.9373; 0.3318 0.0054 0.1814; 0.5019 0.2437 0.1951; 0.3353 0.1655 0.4401; 0.5143 0.4091 0.4363; 0.3347 0.0086 0.6794; 0.4979 0.2534 0.6982; 0.3189 0.1534 0.9279; 0.5025 0.4196 0.9317; 0.3286 0.4816 0.1860; 0.4973 0.7650 0.1771; 0.3452 0.6708 0.4450; 0.4958 0.9186 0.4375; 0.3391 0.5033 0.7130; 0.4939 0.7503 0.6997; 0.3457 0.6614 0.9423; 0.4970 0.9276 0.9405; 0.6664 0.9973 0.1858; 0.8325 0.2363 0.1846; 0.6680 0.1649 0.4406; 0.8317 0.4156 0.4578; 0.6661 0.9971 0.6850; 0.8335 0.2473 0.6920; 0.6784 0.1486 0.9335; 0.8215 0.4069 0.9394; 0.6553 0.4945 0.1802; 0.8475 0.7561 0.1807; 0.6643 0.6660 0.4523; 0.8339 0.9154 0.4355; 0.6625 0.4996 0.6992; 0.8306 0.7509 0.6897; 0.6730 0.6715 0.9447; 0.8291 0.9130 0.9441"}}, "run_times": ["one phase's search with PET-MAD, and its r²SCAN+rVV10 relaxations in our DFT code, 2 runs (96 atoms): 101 to 136 s each on 8 vCPUs (AMD EPYC).", "r²SCAN+rVV10 relaxations and responses to fields and strains, for 1 phase, in our DFT code (96 atoms): 848 s on 16 vCPUs (Intel Xeon).", "the phases relaxed again in r²SCAN, in our DFT code, with steps from PET-MAD (96 atoms): 33 s on 8 vCPUs (AMD EPYC).", "r²SCAN relaxations and responses to fields and strains, for 1 phase, in our DFT code (96 atoms): 438 s on 16 vCPUs (AMD EPYC).", "the phases relaxed again in PBEsol, in our DFT code, with steps from PET-MAD (96 atoms): 252 s on 8 vCPUs (Intel Xeon).", "PBEsol relaxations and responses to fields and strains, for 1 phase, in our DFT code (96 atoms): 405 s on 16 vCPUs (AMD EPYC).", "the phases relaxed again in LDA, in our DFT code, with steps from PET-MAD (96 atoms): 26 s on 8 vCPUs (AMD EPYC).", "LDA relaxations and responses to fields and strains, for 1 phase, in our DFT code (96 atoms): 251 s on 16 vCPUs (AMD EPYC).", "HSE06 relaxations and responses to fields and strains, for 1 phase, in our DFT code (96 atoms): 4,568 s on 16 vCPUs (AMD EPYC)."]}